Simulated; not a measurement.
{"material": "amorphous Ge₉Te₈₄S₇", "family": "infrared chalcogenide glasses", "design": {"base": "Te", "second": "Ge", "second_percent": 9, "third": "S", "third_percent": 7, "fourth": null, "fourth_percent": 0}, "nominal_atomic_percent": {"Ge": 9.0, "S": 7.0, "Te": 84.0}, "method": "A learned potential (a NEP) cooled 6 melts of about 100 atoms (starting temperature 1200 K) at 0.7 K/ps, under 0.3 GPa, and another, PET-MAD, annealed them. r²SCAN+rVV10 then relaxed each glass's atoms and volume at 0 K. The melts were cooled under a load, which was chosen to bring six trial glasses near their measured densities. So fast a quench leaves more disorder than a real glass has, and the composition may really crystallise or unmix. VASP then calculated the cells in r²SCAN+rVV10 at one k-point, without spin. A cell counts as relaxed if no force is over 0.15 eV/Å. A learned potential proposes how the ions follow a strain or a field, and directions in which it slides are pinned. That can leave one cell's modulus a fifth too high. The moduli are Voigt's averages, an upper bound. Neighbours are counted within 0.4 Å of the sum of their covalent radii but not across four-membered rings, and their means are over the atoms. The mean bond length averages each kind of bond's median. The formation energy is from the elements' crystals and molecules, whose runs had their own cutoff and k-meshes, with no correction. The electrons' responses are plain r²SCAN's. The spectrum is of independent electrons on a finer mesh, with the empty bands raised by HSE06's shift. Tauc's line is fitted where α is 100,000 to 400,000 per cm. The index is at 1550 nm, from that spectrum alone. The index leaves out the defects' absorption, below the Tauc gap or under 0.25 eV in r²SCAN. A nearly gapless cell's index can be a fifth from the others'.", "check_against_measurements": {"summary": "Against measurements on chalcogenide films and glasses, this method's mean error, and its root-mean-square error in a change, were: density 3% low and 4% (32 cases, and 1 with no value); Young's modulus 14% low and 20% (32 cases); index 7% high and 11% (18 cases); dielectric constant κ 4% high and 24% (8 cases, and 2 with no value); Tauc gap 22% low and 29% (27 cases). Over amorphous materials of all sorts, they were 1% high and 2% for 50 bond lengths, and 1% high and 13% for 53 coordination numbers. Between like materials the Tauc gap did no better than predicting no change. There were too few cases to judge dielectric constant κ. No formation energy or thermal conductivity was compared.", "properties": {"density": {"bar": "met", "least_change_taken_as_resolved": "10%"}, "Young's modulus": {"bar": "missed, with an error in a change of 20%, against a bar of 13% and 44% for predicting no change", "least_change_taken_as_resolved": "22%"}, "refractive index": {"bar": "missed, with an error in a change of 11%, against a bar of 3.5% and 22% for predicting no change", "least_change_taken_as_resolved": "13%"}, "mean bond length": {"bar": "missed, with an error in a change of 2.7% among films, against a bar of 2% and 22% for predicting no change", "least_change_taken_as_resolved": "4%"}, "mean coordination number": {"bar": "missed, with an error in a change of 13% (15% among films), against a bar of 10% and 69% for predicting no change", "least_change_taken_as_resolved": "17%"}}, "failed": {"Tauc gap, between like materials": "an error in a change of 29%, against a bar of 9% and 24% for predicting no change"}}, "remarks": ["Tauc's line is fitted to the cells' mean r²SCAN spectrum of independent electrons, raised by that much, where α is 100,000 to 400,000 cm⁻¹."], "density_g_per_cm3": {"mean": 5.424, "standard_error": 0.023, "cells": 6}, "youngs_modulus_gpa": {"mean": 18.757, "standard_error": 1.141, "cells": 6}, "refractive_index": {"mean": 4.536, "standard_error": 0.196, "cells": 4}, "tauc_gap_ev": {"mean": 0.523, "standard_error": 0.068, "cells": 4}, "mean_coordination": {"mean": 2.38, "standard_error": 0.026, "cells": 6}, "mean_bond_length_angstrom": {"mean": 2.735, "standard_error": 0.008, "cells": 6}, "formation_energy_ev_per_atom": {"mean": 0.073, "standard_error": 0.003, "cells": 6}, "reuss_lower_bound_on_youngs_modulus_gpa": 17.065, "neighbours": {"Ge": {"Ge": {"number": 0.074, "median_distance_angstrom": 2.5}, "S": {"number": 1.5, "median_distance_angstrom": 2.25}, "Te": {"number": 2.352, "median_distance_angstrom": 2.627}}, "S": {"Ge": {"number": 1.929, "median_distance_angstrom": 2.25}, "Te": {"number": 0.071, "median_distance_angstrom": 2.581}}, "Te": {"Ge": {"number": 0.252, "median_distance_angstrom": 2.627}, "Te": {"number": 1.988, "median_distance_angstrom": 2.843}}}, "spectrum": {"note": "Near and below the gap it includes the defect states that so fast a quench leaves.", "photon_energy_ev": [0.5, 1.0, 1.5, 2.0, 2.5, 3.0, 3.5], "epsilon_2": [13.143, 8.327, 14.408, 17.853, 17.927, 15.336, 11.676]}, "notes_on_the_results": {"remarks": ["Cell 1 gave no response to a field. Its gap in r²SCAN is under 0.25 eV, which is too narrow for a finite field.", "Cell 2 gave no response to a field. Its gap in r²SCAN is under 0.25 eV, which is too narrow for a finite field.", "Cell 3 gave no response to a field. Its gap in r²SCAN is under 0.25 eV, which is too narrow for a finite field.", "HSE06's highest filled and lowest empty levels at Γ, which may be a defect's, lie 0.25, 0.40, 0.38, 0.89 eV apart in the cells. It puts the six levels on each side of the gap 0.28 eV further apart, on average, than r²SCAN does.", "The cells' own indices are 4.466, 5.000, 4.054, 4.623, and those cells' mean density is 5.408 g/cm³.", "These cells' mean spectrum absorbs at the index's wavelength (α is about 50,000 cm⁻¹), so that figure is the real part."]}, "run_times": ["melt and quench on a learned NEP in LAMMPS, and an anneal on PET-MAD-S 1.6, 6 runs (100 atoms): 689 to 993 s each on 4 vCPUs (AMD EPYC, Intel Xeon).", "r²SCAN+rVV10 relaxation in VASP, 6 runs (100 atoms): 852 to 3,735 s each on 16 vCPUs (AMD EPYC, Intel Xeon).", "r²SCAN response to a field in VASP, with no result, 3 runs: 124 to 209 s each on 16 vCPUs (AMD EPYC, Intel Xeon).", "r²SCAN+rVV10 elastic constants in VASP, 6 runs (100 atoms): 1,126 to 2,383 s each on 16 vCPUs (AMD EPYC).", "HSE06 levels in VASP, 4 runs (100 atoms): 216 to 411 s each on 16 vCPUs (AMD EPYC).", "r²SCAN optical spectrum in VASP, 4 runs (100 atoms): 764 to 1,092 s each on 16 vCPUs (AMD EPYC).", "r²SCAN response to a field in VASP (100 atoms): 3,702 s on 16 vCPUs (AMD EPYC).", "r²SCAN+rVV10 force constants in VASP (100 atoms): 645 s on 16 vCPUs (Intel Xeon)."]}